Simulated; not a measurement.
{"formula": "S4I2O15", "space_group": "P1", "property": "lattice thermal conductivity", "of": {"temperature_K": 600}, "method": {"name": "the phonons' Boltzmann equation with three-phonon, four-phonon and isotope scattering, and wave-like tunnelling between branches, on forces from r²SCAN+rVV10", "program": "The DFT code, phono3py 4.13 and FourPhonon 1.3, with our own scripts for the force constants", "known_error": "In our tests near 300 K, some in PBEsol, crystals that were too anharmonic for this method or had imaginary modes came out at 0.3 to 4 times the measured value."}, "notes": ["The crystal is taken as perfectly ordered, and any mixing of its elements on one kind of site, as in a solid solution, would usually lower the conductivity, and greatly if their masses differ widely.", "An element's sites are numbered in the order in which the structure lists them.", "Wavevectors q are in the reciprocal axes of the conventional cell.", "The values leave out spin–orbit coupling.", "The remaining notes are on the crystal's structure and ground state.", "The gap in r²SCAN+rVV10 is typically 20 to 30% too narrow, by our tests."], "caution": "Some of these results are doubtful; see the notes after them.", "values": {"conductivity_W_per_m_K": null}, "structure": {"cell": {"a": 5.309, "b": 6.693, "c": 8.983, "alpha": 96.04, "beta": 94.38, "gamma": 109.51}, "sites": [["S", "1a", 0, 0, 0], ["S", "1a", 0.162, 0.5359, 0.6264], ["S", "1a", 0.5729, 0.0429, 0.402], ["S", "1a", 0.815, 0.558, 0.046], ["I", "1a", 0.2999, 0.0287, 0.7165], ["I", "1a", 0.4944, 0.5532, 0.3293], ["O", "1a", 0.0551, 0.0684, 0.1579], ["O", "1a", 0.0734, 0.5507, 0.0235], ["O", "1a", 0.1487, 0.5391, 0.4578], ["O", "1a", 0.2467, 0.9646, 0.9402], ["O", "1a", 0.2985, 0.3954, 0.6731], ["O", "1a", 0.3236, 0.0275, 0.4791], ["O", "1a", 0.3864, 0.7648, 0.696], ["O", "1a", 0.4686, 0.8293, 0.2814], ["O", "1a", 0.5711, 0.3879, -0.0082], ["O", "1a", 0.6168, 0.2099, 0.3071], ["O", "1a", 0.7731, 0.7573, 0.9732], ["O", "1a", 0.7922, 0.0402, 0.5029], ["O", "1a", 0.8282, 0.6293, 0.2189], ["O", "1a", 0.8826, 0.1057, 0.9005], ["O", "1a", 0.9072, 0.5212, 0.674]], "relaxed_in": "r²SCAN+rVV10", "starting_structure": "a calculated one from the Materials Project"}, "ground_state": {"method": "r²SCAN+rVV10", "program": "dft", "energy_above_hull_meV_per_atom": 0, "magnetic_order": "none"}, "notes_on_the_results": {"notes": ["The conductivity isn't settled, since the calculation gives its phonons a mean width of 17.1% of their frequencies, counting none as over 100%, which is too wide for the method, whose limit is 8%. That width may be the method's error, since the crystal has stiff bonds, with phonons up to 1443 cm⁻¹, and where such bonds swing, as in a molecular ion, this method can overstate four-phonon scattering. Without four-phonon scattering, whose calculated rates are unsure once they are so high, the mean width would be 4.8%. The fitted force constants give no imaginary phonon.", "Much of the heat would pass by tunnelling between modes, which this method overestimates in a crystal of weakly bound layers, chains or molecules. The solution itself came to 0.80 W/(m K), as a mean over directions. That and the figures below may be far off, and count as no values. In our tests, crystals that were too anharmonic mostly came out at 0.4 to 0.9 times their measured conductivities, but CuI at 4 times. The force constants were fitted to the forces in 296 randomly displaced supercells, with Born charges found by perturbation theory with r²SCAN.", "By direction, the solution came to 0.80 W/(m K) along a, 0.78 along b and 0.90 along c, and its principal values are 0.57, 0.80 and 1.02. The lowest lies 37° from the normal to b and c. The lowest isn't settled, since much of it is tunnelling between modes, which this method overestimates across weakly bound layers or chains. The middle principal value, 0.80, may be too high, since 78% of it is tunnelling between modes, which this method overestimates across weakly bound chains or molecules.", "The heat capacity is 2.51 MJ/(m³ K). In displacements as large as classical thermal motion's, the cubic forces are 19% of the harmonic ones. The strongest bonds set that figure, which says little of a loosely held atom. Over all the modes, most of which carry little heat, the phonons' widths are on average 17.1% of their frequencies, and would be 4.8% without four-phonon scattering. Four-phonon collisions make 42% of the scattering of those that carry the heat.", "Half of the heat is carried by phonons below 34 cm⁻¹, and nine tenths below 735, in a spectrum that reaches 1443 and whose widest gap runs from 985 to 1130. Half is carried by free paths of over 2.5 nm, in modes that hold 0.65% of the heat capacity. Half is carried by phonons that are faster than 1.9 km/s, and half by those that live longer than 1.3 ps. These medians follow whichever modes still carry the heat, so more scattering can raise them.", "By frequency, in steps of 100 cm⁻¹ from zero, the shares of the heat are 73, 4, 6, 2, 0, 3, 1 and 6%, with 5% above 800. By branch, counted from the lowest at each wavevector, the first 6 carry 23, 26, 19, 2, 1 and 1%, and the other 57 together 29%.", "These are the 8 modes with the largest shares of the heat on this mesh of 315 wavevectors, each with its number of equivalent wavevectors, its frequency, speed and lifetime, and their joint share: branch 1 at q = (0, 0, 1/5), ×2, 11 cm⁻¹, 2.0 km/s, 8.7 ps, 3.3%; branch 1 at q = (1/9, 0, 0), ×2, 13 cm⁻¹, 2.0 km/s, 8.3 ps, 3.0%; branch 3 at q = (1/9, 0, 0), ×2, 21 cm⁻¹, 2.6 km/s, 5.0 ps, 3.0%; branch 2 at q = (1/9, 0, 0), ×2, 17 cm⁻¹, 2.4 km/s, 6.1 ps, 2.9%; branch 3 at q = (0, 0, 1/5), ×2, 24 cm⁻¹, 3.1 km/s, 2.7 ps, 2.5%; branch 3 at q = (0, 1/7, −1/5), ×2, 36 cm⁻¹, 3.3 km/s, 2.3 ps, 2.2%; branch 2 at q = (1/9, 0, −1/5), ×2, 20 cm⁻¹, 2.1 km/s, 5.8 ps, 2.1%; branch 2 at q = (0, 0, 1/5), ×2, 16 cm⁻¹, 2.1 km/s, 5.2 ps, 2.1%. The modes nearest Γ also stand for the longer waves that the mesh misses, so their shares, and those of the lowest frequencies, depend on the mesh. The four-phonon rates are sampled at random, so the lifetime and share of a mode that is scattered mostly that way can be far off.", "It would be 25% higher without four-phonon scattering, the same with one isotope of each element, and the same by relaxation times. Tunnelling between modes gives 78% of it, or 0.62 W/(m K), which is left out of the shares of the heat above. Our own correction for the longest sound waves, which phono3py's mesh samples poorly, gives 4% of the conductivity. In grains of 100 nm, whose walls scatter every phonon, it is 0.79 W/(m K), or 99% as much. That includes 0.62 W/(m K) of tunnelling, which was calculated again with the walls' scattering added to the modes' widths. Of the heat in those grains, tunnelling aside, half is carried below 34 cm⁻¹ and nine tenths below 739, and the lowest three branches carry 66%. Tunnelling isn't calculated again for the mean values without four-phonon scattering and with one isotope of each element, but is held at 0.62 W/(m K).", "By the fitted force constants, the lowest optical mode at Γ is 53 cm⁻¹, with 53% of its kinetic energy on I (34% on I2 and 20% on I1) and 38% on O; and the lowest mode of the waves that double the cell, at q = (0, 1/2, 0), is 24 cm⁻¹, with 47% of its kinetic energy on O, 37% on I (30% on I1) and 17% on S. Under 40 cm⁻¹ the fit can be off by tens of cm⁻¹, and can hide a weak instability. A mode can be low because its atoms are heavy, so these shares needn't show which atom is held most loosely.", "At 600 K its phonons are strongly damped. Heat then also shifts their frequencies, which is left out, and can change the value by a third or more. The widths and the four-phonon share may be too high, and the conductivity too low, since the crystal has stiff bonds, with phonons up to 1443 cm⁻¹, and where such bonds swing, as in a molecular ion, this method can overstate four-phonon scattering.", "A separate calculation of its harmonic spectrum, by frozen waves, found no imaginary mode at its own wavevectors."]}, "run_times": {"this_property": ["Drawing of randomly displaced supercells: 7 s on 4 vCPUs (Intel Xeon).", "r²SCAN+rVV10 single point, 300 runs: from 4 s (63 atoms, 4 k-points) to 37 s (84 atoms, 4 k-points) on 16 vCPUs, summing to 76 min.", "r²SCAN DFPT permittivity and Born charges with their ground state (21 atoms, 60 k-points, further k-points of its own for the field's response): 47 s on 16 vCPUs (Intel Xeon).", "phono3py and FourPhonon, phonon Boltzmann transport with three-phonon scattering and randomly sampled four-phonon processes, after a fit of force constants to given forces (21 atoms, 315 three-phonon q-points): 73 min on 16 vCPUs (Intel Xeon).", "Together these used 40 vCPU-hours."]}}